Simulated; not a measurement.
{"material": "Al0.67Sc0.33N with Mg on 8.33% of the cation sites and Si on 8.33% of the cation sites, stress-free", "wanted": "its permittivity, stiffness and piezoelectric constants", "series": ["Wurtzites with 4 Mg on cation sites and 4 Si on cation sites, in a cell of 48 formula units, stress-free: the host changes", "Al0.67Sc0.33N with 4 Mg on cation sites and 4 X on cation sites, in a cell of 48 formula units, stress-free: the element X changes", "Al0.67Sc0.33N with n Mg on cation sites and n Si on cation sites, in a cell of 48 formula units, stress-free: the number n changes", "Al0.67Sc0.33N with 4 X on cation sites and 4 Si on cation sites, in a cell of 48 formula units, stress-free: the element X changes"], "method": "Plane-wave PAW DFT in our DFT code, at 0 K, in a neutral periodic cell of 48 formula units, Al24Sc16Si4Mg4N48, with a smooth cutoff centred at 570 eV (510 in HSE06). Structures were searched with the learned potential PET-MAD, and relaxed on the forces of r²SCAN+rVV10. The cations are in one fixed quasi-random arrangement. The cell's a and c are relaxed, and it keeps its hexagonal shape. Values in r²SCAN, PBEsol, LDA and HSE06 are each relaxed again in that functional, on its own lattice. Gaps are between the last filled and the first empty level on four k-points that include Γ, after a search for lower electronic states. Optical permittivities and Born charges are by perturbation theory, on k-points that our DFT code refines. The ions' harmonic response, the stiffness and the Berry phases are by finite differences on the k-point (¼, ¼, ¼), and in HSE06 on those four points.", "definitions": "Permittivities are relative and at fixed strain, stiffnesses are at fixed field, and piezoelectric constants are the proper ones. All are those of one domain, with no part from moving walls, hopping defects or a change of phase. Axis 3 is c, from a cation to the anion that it bonds along c, and the tensors are averaged about it. d33f = e33/C33 and e31f = e31 − e33·C13/C33 are a clamped film's, kt² = e33²/(e33² + ε₀·ε33·C33), and the sound speed is the longitudinal one at open circuit. The effective polar frequency is that at which one vibration with all the Born charges' strength would give the ions' part of the permittivity. The shifts are means along axis 3, for a field or a strain along it, and linearity is tested only there. Coordinations are Hoppe's effective ones.", "known_errors": ["Mean errors of r²SCAN+rVV10 against measurements at room temperature, with marks that were set beforehand: undoped wurtzites' stiffness, 5% on 15 values (mark 10%); undoped wurtzites' piezoelectric constants, 17% on 6 values (mark 20%); undoped wurtzites' static permittivity, 8% on 5 values (mark 15%); AlScN's stiffness, 5% on 14 values (mark 10%) and 8% on 6 changes with doping (mark 50%); AlScN's piezoelectric constants e, 10% on 11 values (mark 20%) and 22% on 2 changes with doping (mark 50%); AlScN's piezoelectric constants d, 13% on 7 values (mark 30%); d33 in wurtzite alloys other than AlScN, 57% on 4 values (mark 30%), which misses; their gain in d33, 37% on 6 changes with doping (mark 50%); AlN alloys' coupling, 36% on 7 values (mark 30%) and 65% on 2 changes with doping (mark 50%), which misses; AlN alloys' sound speed, 6% on 5 values (mark 7%) and 20% on 3 changes with doping (mark 50%); AlN alloys' static permittivity, 19% on 8 values (mark 20%); wurtzites' optical permittivity, 12% on 11 values (mark 10%) and 37% on 5 changes with doping (mark 50%), which misses.", "For AlN and its alloys alone, the sizes were off by these amounts: static permittivity −35 to +15% (9 values); constants e −13 to +24% (14 values); constants d −22 to +28% (9 values); coupling −4 to +94% (7 values); stiffness −16 to +14% (19 values); optical permittivity −6 to −3% (3 values).", "Most alloys' measured values are films' or resonators', and laboratories differ by up to about half, so that error may not all be the method's. Strained films, GaN's piezoelectric constants and hosts other than AlN, GaN and ZnO weren't checked against measurements.", "Against denser k-meshes, in three alloys, the semilocal permittivities, stiffnesses and e33 moved by 0.2% at most, and the shears' e by under 2%.", "In 8 polar cells VASP, along our DFT code's patterns of shifts, differed on average by 12.6% in the ions' part of ε33, 1.2% in e33 and 0.3% in C33.", "In 12 nitride alloys, the standard deviation between two or three quasi-random arrangements was 0 to 8% in e33, 1 to 12% in d33f and 0 to 5% in ε33."], "phases": {"wurtzite": {"static_permittivity_33": {"r²SCAN+rVV10": 13.38, "r²SCAN": 13.28, "PBEsol": 14.51, "LDA": 14.56, "HSE06": 13.17}, "static_permittivity_11": {"r²SCAN+rVV10": 9.61, "r²SCAN": 9.65, "PBEsol": 10.18, "LDA": 9.98, "HSE06": 9.41}, "optical_permittivity_33": {"r²SCAN+rVV10": 5.24, "r²SCAN": 5.22, "PBEsol": 5.76, "LDA": 5.71, "HSE06": 4.98}, "optical_permittivity_11": {"r²SCAN+rVV10": 4.99, "r²SCAN": 4.97, "PBEsol": 5.43, "LDA": 5.39, "HSE06": 4.75}, "e33_C_per_m2": {"r²SCAN+rVV10": 2.62, "r²SCAN": 2.47, "PBEsol": 2.83, "LDA": 3.1, "HSE06": 2.59}, "e31_C_per_m2": {"r²SCAN+rVV10": -0.72, "r²SCAN": -0.69, "PBEsol": -0.75, "LDA": -0.8, "HSE06": -0.7}, "e15_C_per_m2": {"r²SCAN+rVV10": -0.25, "r²SCAN": -0.24, "PBEsol": -0.26, "LDA": -0.27, "HSE06": -0.24}, "d33_pm_per_V": {"r²SCAN+rVV10": 26.8, "r²SCAN": 23.2, "PBEsol": 37.3, "LDA": 46.6, "HSE06": 25.8}, "d31_pm_per_V": {"r²SCAN+rVV10": -9.5, "r²SCAN": -8.3, "PBEsol": -13.1, "LDA": -16.1, "HSE06": -9.1}, "d15_pm_per_V": {"r²SCAN+rVV10": -2.6, "r²SCAN": -2.5, "PBEsol": -2.8, "LDA": -2.7, "HSE06": -2.4}, "d33f_pm_per_V": {"r²SCAN+rVV10": 13.76, "r²SCAN": 12.54, "PBEsol": 17.06, "LDA": 19.17, "HSE06": 13.48}, "e31f_C_per_m2": {"r²SCAN+rVV10": -2.52, "r²SCAN": -2.28, "PBEsol": -2.94, "LDA": -3.45, "HSE06": -2.45}, "thickness_coupling_kt2_percent": {"r²SCAN+rVV10": 23.3, "r²SCAN": 20.8, "PBEsol": 27.3, "LDA": 31.5, "HSE06": 23.0}, "C33_GPa": {"r²SCAN+rVV10": 190, "r²SCAN": 197, "PBEsol": 166, "LDA": 162, "HSE06": 192}, "C11_GPa": {"r²SCAN+rVV10": 298, "r²SCAN": 296, "PBEsol": 282, "LDA": 296, "HSE06": 300}, "C12_GPa": {"r²SCAN+rVV10": 145, "r²SCAN": 141, "PBEsol": 143, "LDA": 154, "HSE06": 143}, "C13_GPa": {"r²SCAN+rVV10": 130, "r²SCAN": 127, "PBEsol": 129, "LDA": 138, "HSE06": 130}, "C44_GPa": {"r²SCAN+rVV10": 98, "r²SCAN": 98, "PBEsol": 93, "LDA": 98, "HSE06": 100}, "sound_speed_along_c_km_per_s": {"r²SCAN+rVV10": 8.6, "r²SCAN": 8.62, "PBEsol": 8.23, "LDA": 8.27, "HSE06": 8.61}, "gap_eV": {"r²SCAN+rVV10": 2.95, "r²SCAN": 2.97, "PBEsol": 2.55, "LDA": 2.51, "HSE06": 3.9}, "lattice_constants_A": {"r²SCAN+rVV10": [3.27, 4.997], "r²SCAN": [3.272, 5.018], "PBEsol": [3.277, 4.976], "LDA": [3.254, 4.915], "HSE06": [3.27, 5.0]}, "what_explains_them_in_r²SCAN+rVV10": {"c_over_a": 1.528, "mean_u": 0.3953, "least_and_most_buckling_of_a_column_A": [0.34, 0.65], "volume_per_cation_site_A3": 23.13, "density_g_per_cm3": 3.363, "by_element": {"Al": {"coordination": 3.9, "bond_A": 1.903, "bader_charge_e": 2.49, "born_charge_11_33_e": [2.65, 2.76], "shift_against_N_pm_per_MV_per_cm": 0.3, "shift_against_N_pm_per_percent_of_strain": 1.21}, "Sc": {"coordination": 3.9, "bond_A": 2.072, "bader_charge_e": 1.88, "born_charge_11_33_e": [2.98, 3.25], "shift_against_N_pm_per_MV_per_cm": 0.46, "shift_against_N_pm_per_percent_of_strain": 2.28}, "Si": {"coordination": 3.9, "bond_A": 1.785, "bader_charge_e": 3.12, "born_charge_11_33_e": [3.21, 3.38], "shift_against_N_pm_per_MV_per_cm": 0.19, "shift_against_N_pm_per_percent_of_strain": 0.6}, "Mg": {"coordination": 4.0, "bond_A": 2.062, "bader_charge_e": 1.69, "born_charge_11_33_e": [1.86, 2.02], "shift_against_N_pm_per_MV_per_cm": 0.3, "shift_against_N_pm_per_percent_of_strain": 1.12}, "N": {"coordination": 3.6, "bond_A": 1.934, "bader_charge_e": -2.27, "born_charge_11_33_e": [-2.75, -2.91]}}, "largest_shear_stress_that_the_held_shape_leaves_GPa": 0.4, "effective_polar_frequency_11_33_per_cm": [602, 480], "ions'_part_of_the_permittivity_33": {"linear": 8.14, "between fields of ±1 MV/cm": 8.13}, "with_the_ions_clamped": {"e33_C_per_m2": -0.51, "C33_GPa": 364}, "ions'_part_of_e33_C_per_m2": {"linear": 3.13, "between strains of ±0.5%": 3.14}}}}, "changes": {"from": "AlN with Sc on 33.3% of the cation sites, stress-free", "the wurtzite phase's static permittivity along c": {"r²SCAN+rVV10": 0.45, "r²SCAN": 0.39, "PBEsol": 0.6, "LDA": 0.8, "HSE06": 0.39, "methods_agree_on_the_sign": "yes"}, "the wurtzite phase's e33, in C/m²": {"r²SCAN+rVV10": 0.1, "r²SCAN": 0.06, "PBEsol": 0.14, "LDA": 0.25, "HSE06": 0.06, "methods_agree_on_the_sign": "yes"}, "the wurtzite phase's d33 with its plane clamped, in pm/V": {"r²SCAN+rVV10": 1.7, "r²SCAN": 1.22, "PBEsol": 2.54, "LDA": 3.88, "HSE06": 1.31, "methods_agree_on_the_sign": "yes"}, "the wurtzite phase's thickness coupling kt², in %": {"r²SCAN+rVV10": 2.3, "r²SCAN": 1.5, "PBEsol": 3.3, "LDA": 5.1, "HSE06": 1.6, "methods_agree_on_the_sign": "yes"}, "the wurtzite phase's C33, in GPa": {"r²SCAN+rVV10": -19, "r²SCAN": -16, "PBEsol": -19, "LDA": -25, "HSE06": -16, "methods_agree_on_the_sign": "yes"}}, "r²SCAN+rVV10_structure_of_the_wurtzite_phase": {"cell_A": [[9.809, 0.0, 0.0], [0.0, 11.327, 0.0], [0.0, 0.0, 9.994]], "fractional_positions": {"Al": "0.0012 0.0092 0.0028; 0.1653 0.2409 0.9990; 0.9988 0.1614 0.2506; 0.9973 0.0072 0.5030; 0.9916 0.1695 0.7535; 0.1603 0.9264 0.2569; 0.9913 0.4907 0.5107; 0.9951 0.6695 0.7421; 0.1612 0.9225 0.7522; 0.3300 0.1705 0.2607; 0.5045 0.4112 0.2621; 0.5094 0.2532 0.4998; 0.3372 0.4947 0.0036; 0.5007 0.7476 0.9957; 0.5094 0.9181 0.2587; 0.5142 0.7451 0.5039; 0.5092 0.9117 0.7472; 0.8350 0.2438 0.0003; 0.6681 0.1630 0.2590; 0.8300 0.2530 0.5037; 0.6708 0.1646 0.7514; 0.8379 0.9227 0.2582; 0.6771 0.5035 0.5030; 0.8373 0.9232 0.7497", "Sc": "0.1577 0.4072 0.2423; 0.9971 0.4952 0.9835; 0.1627 0.7552 0.9998; 0.1591 0.7557 0.4938; 0.3340 0.9977 0.0070; 0.4996 0.2538 0.0034; 0.3389 0.9981 0.4839; 0.3316 0.1620 0.7354; 0.5021 0.4181 0.7361; 0.3401 0.6726 0.2451; 0.3237 0.4934 0.4876; 0.3313 0.6675 0.7442; 0.6694 0.9990 0.9924; 0.8281 0.4102 0.2499; 0.8358 0.7572 0.9904; 0.6692 0.6683 0.2463", "Si": "0.1526 0.2543 0.5051; 0.1595 0.4090 0.7565; 0.8340 0.4114 0.7571; 0.6781 0.6714 0.7579", "Mg": "0.9959 0.6687 0.2594; 0.6743 0.0002 0.5008; 0.6603 0.4976 0.9939; 0.8320 0.7533 0.5001", "N": "0.0008 0.0048 0.1930; 0.1647 0.2315 0.1882; 0.0051 0.1755 0.4491; 0.1409 0.3986 0.4511; 0.0004 0.0105 0.6934; 0.1445 0.2627 0.6863; 0.0004 0.1712 0.9411; 0.1782 0.4020 0.9333; 0.9947 0.4992 0.1842; 0.1679 0.7666 0.2105; 0.0002 0.6462 0.4709; 0.1532 0.9329 0.4433; 0.9976 0.4827 0.7132; 0.1538 0.7596 0.7080; 0.0014 0.6638 0.9290; 0.1555 0.9301 0.9405; 0.3380 0.0060 0.2262; 0.4978 0.2467 0.2181; 0.3158 0.1928 0.4609; 0.5140 0.4160 0.4625; 0.3367 0.9821 0.6970; 0.5137 0.2421 0.6899; 0.3249 0.1684 0.9405; 0.4862 0.4199 0.9344; 0.3416 0.4870 0.2023; 0.5038 0.7669 0.1818; 0.3456 0.6702 0.4636; 0.5089 0.9002 0.4447; 0.2990 0.4857 0.6957; 0.5288 0.7418 0.6958; 0.3399 0.6568 0.9577; 0.4967 0.9025 0.9337; 0.6673 0.0035 0.2057; 0.8344 0.2331 0.1903; 0.6704 0.1781 0.4463; 0.8322 0.4135 0.4598; 0.6705 0.0012 0.7126; 0.8317 0.2602 0.6962; 0.6757 0.1741 0.9384; 0.8265 0.3995 0.9286; 0.6535 0.4902 0.1975; 0.8350 0.7670 0.1951; 0.6624 0.6574 0.4498; 0.8500 0.9261 0.4439; 0.6993 0.5122 0.7013; 0.8263 0.7510 0.7159; 0.6571 0.6691 0.9306; 0.8513 0.9309 0.9362"}}, "run_times": ["one phase's search with PET-MAD, and its r²SCAN+rVV10 relaxations in our DFT code, 2 runs (96 atoms): 198 to 343 s each on 8 vCPUs (Intel Xeon).", "r²SCAN+rVV10 relaxations and responses to fields and strains, for 1 phase, in our DFT code (96 atoms): 755 s on 16 vCPUs (AMD EPYC).", "the phases relaxed again in r²SCAN, in our DFT code, with steps from PET-MAD (96 atoms): 68 s on 8 vCPUs (Intel Xeon).", "r²SCAN relaxations and responses to fields and strains, for 1 phase, in our DFT code (96 atoms): 582 s on 16 vCPUs (Intel Xeon).", "the phases relaxed again in PBEsol, in our DFT code, with steps from PET-MAD (96 atoms): 41 s on 8 vCPUs (AMD EPYC).", "PBEsol relaxations and responses to fields and strains, for 1 phase, in our DFT code (96 atoms): 638 s on 16 vCPUs (Intel Xeon).", "the phases relaxed again in LDA, in our DFT code, with steps from PET-MAD (96 atoms): 71 s on 8 vCPUs (Intel Xeon).", "LDA relaxations and responses to fields and strains, for 1 phase, in our DFT code (96 atoms): 549 s on 16 vCPUs (Intel Xeon).", "HSE06 relaxations and responses to fields and strains, for 1 phase, in our DFT code (96 atoms): 14,744 s on 16 vCPUs (Intel Xeon)."]}